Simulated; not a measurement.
{"formula": "LaCoSi", "space_group": "P4/nmm", "property": "phonon spectrum", "method": {"name": "harmonic phonons by finite displacements in r²SCAN+rVV10", "program": "The DFT code for the forces and phonopy 4.13 for the interpolation, with our own scripts for the force constants and sums", "known_error": "In our tests on crystals that r²SCAN makes magnetic metals, the highest optical frequency at Γ, without any longitudinal shift, was typically 4% from the measured one and at worst 19% (12 crystals), but it gave a stable ferromagnet (hcp Co) a large imaginary mode in two programs."}, "notes": ["The force constants are from frozen waves at 10 distinct wavevectors, on a superlattice that is at least 11 Å across.", "Its magnetic state has less symmetry than its space group, as has any distortion that comes with it, which can split modes, and where it makes two kinds of one named point, the softer is listed.", "The electrons are smeared by 0.15 eV, which weakens any anomaly that comes from the Fermi surface.", "The sums over the modes are given whether or not the crystal survives to each temperature, and leave out anharmonicity, thermal expansion, the electrons' part and the spins' part.", "The k-points can move a metal's low modes far: in our tests a denser mesh raised one by half in one metal, and made a large imaginary one real in another.", "The spectrum is that of this magnetic state, and weak moments that the real metal lacks could hide an instability.", "An instability that the Fermi surface causes between the calculated wavevectors could be missed, as could a weak one to a uniform strain.", "The Debye temperature is that of a Debye spectrum with the same mean frequency, and can lie far from the usual one, which rests on the sound waves.", "The dispersion's lines are in the reciprocal axes of the conventional cell, and run from Γ up to the wave that doubles the primitive cell. A point with * is interpolated, which is least sure for the lowest branches, and can make a real mode imaginary. The moments make some equivalent directions unlike. Each line is only one of those, and its indices don't say which.", "The remaining notes are on the crystal's structure and ground state.", "r²SCAN+rVV10 can give a metal moments that are too large, or that the real one lacks, and can choose the wrong order."], "caution": "The crystal's structure or ground state is in some doubt; see the notes after the results.", "structure": {"origin_choice": 2, "cell": {"a": 4.042, "c": 7.25}, "sites": [["La", "2c", 0.25, 0.25, 0.3092], ["Co", "2a", 0.75, 0.25, 0], ["Si", "2c", 0.25, 0.25, 0.841]], "relaxed_in": "r²SCAN+rVV10", "starting_structure": "a calculated one from the Materials Project"}, "values": {"has_imaginary_modes": false, "highest_frequency_cm-1": 364, "optical_frequencies_at_gamma_cm-1": [99, 102, 126, 159, 161, 165, 206, 209, 216, 322, 337, 341, 342, 349, 354], "frequencies_at_zone_boundary_cm-1": {"Z": [32, 33, 49, 92, 93, 112, 158, 165, 168, 206, 211, 216, 321, 337, 341, 343, 350, 356], "R": [92, 92, 111, 111, 115, 115, 156, 156, 170, 170, 208, 208, 310, 310, 348, 348, 354, 354], "X": [98, 98, 110, 110, 114, 114, 158, 158, 171, 171, 212, 212, 311, 311, 348, 348, 356, 356], "M": [98, 103, 114, 114, 116, 123, 143, 163, 188, 204, 211, 218, 314, 322, 347, 351, 358, 360], "A": [99, 104, 114, 114, 116, 123, 150, 166, 186, 203, 213, 219, 318, 324, 347, 352, 355, 360]}, "dispersion_cm-1": {"(ζ, 0, 0)": {"ζ = 0": [0, 0, 0, 99, 102, 126, 159, 161, 165, 206, 209, 216, 322, 337, 341, 342, 349, 354], "ζ = 1/8*": [23, 40, 49, 100, 104, 122, 159, 162, 169, 202, 207, 216, 318, 335, 343, 345, 349, 354], "ζ = 1/4*": [50, 74, 90, 100, 110, 113, 158, 164, 174, 191, 203, 218, 310, 330, 345, 349, 351, 355], "ζ = 3/8*": [80, 99, 100, 101, 116, 118, 155, 164, 172, 177, 206, 216, 306, 321, 347, 349, 355, 356], "ζ = 1/2": [98, 98, 110, 110, 114, 114, 158, 158, 171, 171, 212, 212, 311, 311, 348, 348, 356, 356]}, "(ζ, ζ, 0)": {"ζ = 0": [0, 0, 0, 99, 102, 126, 159, 161, 165, 206, 209, 216, 322, 337, 341, 342, 349, 354], "ζ = 1/8*": [33, 45, 77, 103, 104, 118, 162, 162, 175, 203, 205, 217, 314, 333, 342, 347, 348, 356], "ζ = 1/4": [76, 78, 102, 110, 110, 125, 155, 165, 193, 200, 201, 216, 301, 325, 345, 348, 358, 359], "ζ = 3/8*": [94, 103, 106, 113, 114, 130, 150, 152, 195, 204, 211, 213, 305, 321, 347, 354, 355, 363], "ζ = 1/2": [98, 103, 114, 114, 116, 123, 143, 163, 188, 204, 211, 218, 314, 322, 347, 351, 358, 360]}, "(0, 0, ζ)": {"ζ = 0": [0, 0, 0, 99, 102, 126, 159, 161, 165, 206, 209, 216, 322, 337, 341, 342, 349, 354], "ζ = 1/8*": [11, 12, 17, 98, 101, 125, 158, 162, 165, 206, 209, 216, 322, 337, 341, 342, 349, 354], "ζ = 1/4*": [21, 22, 33, 96, 98, 120, 158, 165, 165, 206, 210, 216, 322, 337, 341, 342, 349, 355], "ζ = 3/8*": [29, 30, 44, 93, 94, 115, 158, 165, 167, 206, 211, 216, 321, 337, 341, 342, 350, 356], "ζ = 1/2": [32, 33, 49, 92, 93, 112, 158, 165, 168, 206, 211, 216, 321, 337, 341, 343, 350, 356]}}, "density_of_states": {"bin_width_cm-1": 20, "percent_of_modes": [0, 1, 2, 3, 8, 17, 4, 7, 9, 5, 12, 0, 0, 0, 0, 8, 3, 20, 2]}, "mean_frequency_cm-1": 208, "mean_frequency_by_element_cm-1": {"La": 113, "Co": 202, "Si": 308}, "debye_temperature_of_the_mean_frequency_K": 398, "widest_gap_cm-1": 81, "branch_groups": [{"branches": 12, "range_cm-1": [0, 219], "kinetic_energy_percent": {"La": 49, "Co": 42}}, {"branches": 6, "range_cm-1": [300, 364], "kinetic_energy_percent": {"Si": 83, "Co": 16}}], "zero_point_energy_meV_per_atom": 38.6, "vibrational_free_energy_meV_per_atom": {"50 K": 38, "100 K": 35, "200 K": 19, "298 K": -7, "600 K": -128, "1000 K": -347}, "vibrational_entropy_J_per_K_mol_atoms": {"50 K": 2.6, "100 K": 9.1, "200 K": 21.0, "298 K": 29.6, "600 K": 46.1, "1000 K": 58.7}, "isochoric_heat_capacity_J_per_K_mol_atoms": {"50 K": 5.7, "100 K": 13.3, "200 K": 20.3, "298 K": 22.6, "600 K": 24.3, "1000 K": 24.7}, "isochoric_specific_heat_at_298_K_J_per_g_K": 0.3, "mean_on_site_force_constant_N_per_m": {"La": 117, "Co": 159, "Si": 167}, "rms_displacement_along_one_axis_at_298_K_Å": {"La": 0.08, "Co": 0.078, "Si": 0.082}, "rms_displacement_along_one_axis_at_0_K_Å": {"La": 0.035, "Co": 0.041, "Si": 0.048}, "rms_displacement_by_axis_at_298_K_Å": {"La": {"c": 0.085, "perpendicular to c": 0.077}, "Co": {"c": 0.093, "perpendicular to c": 0.07}, "Si": {"c": 0.096, "perpendicular to c": 0.073}}}, "ground_state": {"method": "r²SCAN+rVV10", "program": "dft", "energy_above_hull_meV_per_atom": 0, "magnetic_order": "antiferromagnetic", "kind_of_order_is_decided_in_this_method": false}, "notes_on_the_results": {"notes": ["The zone's boundary is listed only where a wave doubles the cell. The softest mode there has 58% of its kinetic energy on La, 29% on Co and 13% on Si, and moves the atoms mostly perpendicular to c.", "The forces are those of its calculated antiferromagnetic order at 0 K.", "The remaining notes are on the crystal's structure and ground state.", "Learned potentials relaxed some other structures of this formula and put them higher, and DFT didn't calculate them, so one may still be lower.", "The magnetic order is undecided, since the lowest states are too close to rank with confidence.", "In its magnetic order, a distortion strains the crystal by up to 1.0%, which is averaged out in the structure that is given."]}, "run_times": {"this_property": ["r²SCAN+rVV10 single point, 38 runs (spin-polarised): from 33 s (12 atoms, 432 k-points) to 5.7 min (24 atoms, 216 k-points) on 16 vCPUs (AMD EPYC), summing to 1.9 h.", "phonopy, phonon spectrum and thermal properties from given force constants (6 atoms): 1 s on 4 vCPUs (AMD EPYC).", "phonopy, phonon density of states from given force constants (6 atoms): 1 s on 4 vCPUs (AMD EPYC).", "phonopy, phonon dispersion from given force constants (6 atoms): 1 s on 4 vCPUs (AMD EPYC).", "Together these used 30 vCPU-hours."]}}